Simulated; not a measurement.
{"formula": "NiCrO4", "space_group": "Cmcm", "property": "Raman spectrum", "method": {"name": "harmonic modes at Γ, from force constants by displacements in r²SCAN+U, and Raman tensors by perturbation theory in PBEsol, with Placzek's formula for a powder's areas at 532 nm and 300 K, off resonance", "program": "The DFT code, with our own scripts for the modes, their symmetries and their areas", "known_error": "In our tests on 11 magnets with a gap, ten of them with a U, half of 62 measured Raman lines were met within 1.2%, and nine in ten within 3.8%."}, "notes": ["Strongest means of largest area. Widths aren't calculated, and a narrow line may stand taller.", "At third order the DFT code takes a magnet only in a GGA without a U, whose gap is usually far too narrow, and the response may then be several times too large. So the lines' areas, the permittivity and any longitudinal frequency are unsettled, and nothing that rests on them counts as a value.", "Only a few kinds of bond are examined in naming a mode's motion, so it may also stretch others.", "Scattering by magnons is left out.", "The remaining notes are on the crystal's structure and ground state.", "In our tests on oxides of divalent Mn or Ni, the gap in r²SCAN with a U was mostly too narrow, by up to 1.8 eV.", "r²SCAN+U can choose the wrong magnetic order, or give one to a crystal that really has none."], "caution": "Some of these results are doubtful; see the notes after them.", "structure": {"cell": {"a": 5.466, "b": 8.211, "c": 6.175}, "sites": [["Ni", "4a", 0, 0, 0], ["Cr", "4c", 0, 0.3576, 0.25], ["O", "8f", 0, 0.2438, 0.0381], ["O", "8g", 0.2541, 0.4745, 0.25]], "relaxed_in": "r²SCAN+U (U = 2.4 eV on Ni and 1 eV on Cr)", "starting_structure": "a measured one from the Crystallography Open Database"}, "values": {"lines_allowed_by_symmetry": 15, "strongest_line_cm-1": null, "strongest_line_percent_of_area": null, "strongest_line_efficiency_1e-9_per_cm_per_sr": null, "total_efficiency_1e-9_per_cm_per_sr": null, "lines": [{"frequency_cm-1": 148, "symmetry": "B3g", "area_percent_of_strongest": null, "kinetic_energy_and_motion": "O 59%, Cr 41%; shifts CrO₄ groups"}, {"frequency_cm-1": 179, "symmetry": "B1g", "area_percent_of_strongest": null, "kinetic_energy_and_motion": "O 80%, Cr 20%; turns CrO₄ groups"}, {"frequency_cm-1": 191, "symmetry": "Ag", "area_percent_of_strongest": null, "kinetic_energy_and_motion": "Cr 50%, O 50%; shifts CrO₄ groups"}, {"frequency_cm-1": 197, "symmetry": "B1g", "area_percent_of_strongest": null, "kinetic_energy_and_motion": "O 69%, Cr 31%; shifts CrO₄ groups"}, {"frequency_cm-1": 255, "symmetry": "B2g", "area_percent_of_strongest": null, "kinetic_energy_and_motion": "O 100%; turns CrO₄ groups"}, {"frequency_cm-1": 328, "symmetry": "B3g", "area_percent_of_strongest": null, "kinetic_energy_and_motion": "O 81%, Cr 19%; turns CrO₄ groups"}, {"frequency_cm-1": 377, "symmetry": "Ag", "area_percent_of_strongest": null, "kinetic_energy_and_motion": "O 97%; bends CrO₄ groups"}, {"frequency_cm-1": 396, "symmetry": "B2g", "area_percent_of_strongest": null, "kinetic_energy_and_motion": "O 100%; bends CrO₄ groups"}, {"frequency_cm-1": 408, "symmetry": "B1g", "area_percent_of_strongest": null, "kinetic_energy_and_motion": "O 86%; bends CrO₄ groups"}, {"frequency_cm-1": 412, "symmetry": "Ag", "area_percent_of_strongest": null, "kinetic_energy_and_motion": "O 86%; bends CrO₄ groups"}, {"frequency_cm-1": 438, "symmetry": "B3g", "area_percent_of_strongest": null, "kinetic_energy_and_motion": "O 92%; bends CrO₄ groups"}, {"frequency_cm-1": 788, "symmetry": "B1g", "area_percent_of_strongest": null, "kinetic_energy_and_motion": "O 65%, Cr 35%; stretches Cr–O antisymmetrically"}, {"frequency_cm-1": 839, "symmetry": "Ag", "area_percent_of_strongest": null, "kinetic_energy_and_motion": "O 85%, Cr 15%; stretches Cr–O"}, {"frequency_cm-1": 964, "symmetry": "Ag", "area_percent_of_strongest": null, "kinetic_energy_and_motion": "O 83%, Cr 17%; stretches Cr–O"}, {"frequency_cm-1": 992, "symmetry": "B3g", "area_percent_of_strongest": null, "kinetic_energy_and_motion": "O 68%, Cr 32%; stretches Cr–O antisymmetrically"}], "optical_modes_by_where_symmetry_allows_them": {"Raman": "5Ag + 4B1g + 2B2g + 4B3g", "infrared": "5B1u + 6B2u + 4B3u", "neither Raman nor infrared": "3Au"}, "mean_electronic_permittivity_in_PBEsol": null}, "ground_state": {"method": "r²SCAN+U", "program": "dft", "energy_above_hull_meV_per_atom": 0, "magnetic_order": "antiferromagnetic"}, "notes_on_the_results": {"notes": ["By the unsettled areas, the line of largest area, at 964 cm⁻¹ and of symmetry Ag, has an efficiency of 17937 × 10⁻⁹ per cm and steradian, and 47% of the area of all the lines. Together, they have 37915 × 10⁻⁹ per cm and steradian.", "In the vibration at 964 cm⁻¹, with the largest move of an atom taken as 0.1 Å, the first-order changes of length include −0.01 to +0.12 Å for Cr–O (1.61 to 1.69 Å long, and changing most at 1.61) and −0.07 to −0.01 Å for Ni–O (2.02 to 2.06 Å long, and changing most at 2.02).", "For the three strongest lines by the unsettled areas, the sites with at least 15% of the kinetic energy are: O1 (82%) and Cr (17%) in the Ag line at 964 cm⁻¹; O2 (84%) and Cr (15%) in the Ag line at 839 cm⁻¹; Cr (50%), O2 (27%) and O1 (22%) in the Ag line at 191 cm⁻¹. An element's sites are numbered in the structure's order.", "With a least direct gap of only 0.92 eV in PBEsol, the Raman strengths are rough, and in our test a gap of 1.2 eV gave ZnO the wrong strongest line. They grow fast as a gap narrows, so any error in the gap shows in them, and a laser of 2.33 eV that is near the real gap, or above it, gives other strengths, by resonance.", "A separate calculation of its harmonic spectrum, by frozen waves, found no imaginary mode at its own wavevectors."]}, "run_times": {"this_property": ["r²SCAN+U finite-difference Γ-point phonons with their ground state (24 atoms, 72 k-points, spin-polarised): 15 min on 16 vCPUs (AMD EPYC).", "PBEsol single point (24 atoms, 36 k-points, spin-polarised): 14 s on 4 vCPUs (AMD EPYC).", "PBEsol single point (24 atoms, 144 k-points, spin-polarised): 13 s on 16 vCPUs (AMD EPYC).", "PBEsol DFPT Raman tensors and χ⁽²⁾ with their ground state (24 atoms, 60 k-points, 144-point k-mesh for the field's response in a reduced basis, spin-polarised): 22 min on 16 vCPUs (AMD EPYC).", "PBEsol single point with band energies, 3 runs (24 atoms, 144 k-points, spin-polarised): from 16 s (bands at 15 k-points) to 29 s (bands at 115 k-points) on 16 vCPUs (AMD EPYC), summing to 61 s.", "Together these used 10 vCPU-hours."]}}